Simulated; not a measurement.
{"formula": "BiCdS2Br", "space_group": "C2/m", "property": "point defect", "of": {"defect": "Br on S's site", "site": ["S", "4i", 0.0812, 0, 0.7564]}, "method": {"name": "HSE06 supercell at one k-point, with the atoms held where r²SCAN left them after a search in PBEsol, and corrected for its size", "program": "VASP 6.6.1, with our DFT code for the band gap and the permittivities, and pydefect 0.10.1 for the correction"}, "notes": ["Charges from +1 to −1 were calculated, in a supercell of 50 atoms whose images lie 9.7 Å apart. There, at one mean-value k-point, away from Γ, VASP relaxed twelve defect structures with PBEsol, and then, with r²SCAN, the best at each charge that the defect held. A relaxation stops, often at its first step in the second functional, once it is predicted to gain under 4 meV more in the first or 8 meV in the second, and that gain is counted. One that runs out of steps may have up to 50 meV left. The size correction (after Kumagai and Oba) uses a static permittivity of 15 to 53 by axis. Of two sites it is on the one that is lowest at a charge of +1, by 0.03 eV in PBEsol. Its other charges were started only there, and on another site its levels may differ.", "Only the nearest neighbours are listed, so longer bonds may be left out.", "In such a compound of Bi, HSE06's gap may be too wide as well as too narrow, and the levels' depths err with it.", "The remaining notes are on the crystal's structure and ground state.", "Without spin–orbit coupling, the gap in r²SCAN of a compound of Pb, Bi or Po can be far wider than the real one, as it is in PbTe and Bi₂Te₃.", "With spin–orbit coupling a gap in r²SCAN is usually too narrow, so it needn't be nearer the real one than the gap without."], "structure": {"cell": {"a": 13.073, "b": 4.03, "c": 9.656, "beta": 91.58}, "sites": [["Bi", "4i", 0.283, 0, 0.1941], ["Cd", "2a", 0, 0, 0], ["Cd", "2c", 0, 0, 0.5], ["S", "4i", 0.0812, 0, 0.7564], ["S", "4i", 0.3563, 0, 0.9464], ["Br", "4i", 0.3625, 0, 0.57]], "relaxed_in": "r²SCAN", "starting_structure": "a measured one from the Crystallography Open Database"}, "values": {"host_band_gap_eV": 2.58, "stable_charges": [1, -1], "transition_levels": [{"charges": "+1/-1", "above_valence_band_eV": 2.38, "below_conduction_band_eV": 0.2}]}, "ground_state": {"method": "r²SCAN", "program": "our DFT code", "energy_above_hull_meV_per_atom": 0, "magnetic_order": "none"}, "notes_on_the_results": {"notes": ["VASP then ran HSE06 on two of the defect's structures and on the perfect cell, with the atoms held. Those are the states that were stable in r²SCAN or might become so, and the hybrid hasn't tested any other charge. The valence-band top is the perfect cell's highest level, moved by r²SCAN's step from its k-point to the true top, and the gap of 2.6 eV is HSE06's by our DFT code. These values leave out spin–orbit coupling, which narrows the ground state's gap by 0.43 eV.", "As the Fermi level rises through the gap, the defect's charge goes from +1 to −1. (+1/−1) lies 2.38 eV above the valence-band top and 0.20 eV below the conduction-band bottom. It takes more than one electron at once (negative U), and there the charge 0 lies 0.19 eV higher by a hydrogen-like estimate.", "Counting from the valence-band top, the study from r²SCAN's energies, in the same gap, has (+1/−1) at 2.39 eV.", "At a charge of +1, it has 2 Cd at 2.77 Å and 2 Bi at 3.06 Å, where S had 2 Cd at 2.61 to 2.67 Å and 2 Bi at 2.72 Å. At a charge of −1, it has 2 Cd at 2.63 to 2.73 Å, where S had 2 Cd at 2.61 to 2.67 Å and 2 Bi at 2.72 Å (of which 2 Bi are now 3.28 to 3.56 Å away), and lies 1.1 Å off the site.", "At a charge of −1 the extra electrons spread widely from each of the search's usual starting structures that settled in PBEsol, whose conduction band lies too low. So four distorted starting structures were relaxed again at a k-point where that band lies 0.29 eV higher. The lowest structure that kept those electrons localised was relaxed in r²SCAN at the usual k-point, and kept them there too."], "on_the_method": {"known_error": "This sort of defect wasn't checked systematically, but donors' levels deeper than 0.1 eV were 0.3 eV from measured ones on average, and anion vacancies' 0.5 eV."}}, "run_times": {"this_property": ["Our DFT code, r²SCAN single point, 2 runs (10 atoms): 8 s (40 k-points) and 15 s (162 k-points) on 4 vCPUs (AMD EPYC).", "Our DFT code, HSE06 single point with band energies (10 atoms, 48 k-points, bands at 1 k-point): 42 s on 16 vCPUs (AMD EPYC).", "Our DFT code, r²SCAN single point with band energies (10 atoms, 96 k-points, bands at 4 k-points): 19 s on 4 vCPUs (Intel Xeon).", "Our DFT code, r²SCAN DFPT Γ-point phonons, permittivity and Born charges with their ground state (10 atoms, 60 k-points, further k-points of its own for the field's response): 53 s on 16 vCPUs (AMD EPYC).", "pydefect, finite-size charge corrections, 17 runs: 2 to 4 s each on 4 vCPUs, summing to 44 s.", "Its runs, timed or not, include those on the perfect crystal, and the semilocal search for the defect's structures."]}}